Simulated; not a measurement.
{"formula": "UPH", "space_group": "P-6m2", "property": "optical response and colour of a metal", "method": {"name": "r²SCAN", "program": "dft", "known_error": "In our tests on 21 metals, its reflectance near 633 nm missed the measured one by 4 percentage points in the median, but by 19 to 28 in copper, TiN and AuAl₂, and in an earlier test by 38 in VN."}, "notes": ["The spectrum is that of independent particles, without local fields or spin–orbit coupling. The free electrons' damping isn't calculated, but taken as 0.1 eV. The transitions between bands are smeared by 0.1 eV, and their lifetimes, which would smooth peaks and dips, are left out.", "A reflectance is a flat surface's at normal incidence, and the colour is that of its mirror reflection in daylight. They and ε are means over polarisations. The film is free-standing and has that mean ε, and the sunlight is AM1.5G. The sphere is far smaller than the wavelength, and a value for a range is a mean over photon energy. The dip is the lowest clear local minimum from 390 to 750 nm, and its place is only rough.", "These are the figures of the magnetic order that is given, and can change much with that order. The plasma energy and colour can be far off if the moments are false. Correlation, which makes the electrons of a narrow f band heavier, is left out, so the real plasma energies are probably lower. r²SCAN misplaces the f levels of uranium, so the transitions from or to them are unreliable.", "The remaining notes are on the crystal's structure and ground state.", "A partly filled 5f shell has several states in r²SCAN, and a calculation can end in one that is up to 0.1 eV per atom above the lowest, with another gap and another ranking of the magnetic orders. In our tests, r²SCAN's volumes for metals with moments on uranium ran from 4% too small to 7% too large.", "DFT can miss strong correlation in the 5f bands of uranium, so the real states at the Fermi level may be quite different.", "r²SCAN can give a metal moments that are too large, or that the real one lacks, and can choose the wrong order."], "caution": "Some of these results are doubtful; see the notes after them.", "values": {"unscreened_plasma_energy_of_free_electrons_eV": null, "polarisation_of_plasmon_and_onset": "none, as they are those of the mean ε", "lowest_plasmon_eV": null, "interband_onset_eV": null, "reflectance_percent": {"450 nm": 44, "550 nm": 39, "633 nm": 43, "650 nm": 42}, "permittivity_at_633_nm": {"ε1": 15, "ε2": 12}, "dip_in_reflectance": {"wavelength_nm": 530, "reflectance_percent": 38}, "interband_ε2": {"0.5 eV": 14, "0.75 eV": 10, "1 eV": 8.1, "1.25 eV": 8.5, "1.5 eV": 7.6, "2 eV": 13, "3 eV": 15, "5 eV": 5.7}, "colour_CIELAB": {"L*": 70, "a*": 5, "b*": -3, "C*": 6}, "sunlight_absorbed_by_an_opaque_piece_percent": 60, "daylight_through_a_10_nm_film_percent": 32, "width_of_hyperbolic_range_eV": 0.0, "absorption_of_a_small_sphere_in_water_um2_per_um3": {"400 to 700 nm": 9.3, "700 to 1350 nm": 3.0}, "mean_interband_ε2_from_800_to_2500_nm": 9.3}, "structure": {"cell": {"a": 3.849, "c": 3.73}, "sites": [["U", "1a", 0, 0, 0], ["P", "1d", "1/3", "2/3", 0.5], ["H", "1e", "2/3", "1/3", 0]], "relaxed_in": "r²SCAN", "starting_structure": "a calculated one, made by putting other elements into a structure from the Materials Project or the Crystallography Open Database and relaxing it with the learned potential PET-OMat"}, "ground_state": {"method": "r²SCAN", "program": "dft", "energy_above_hull_meV_per_atom": 63, "magnetic_order": "ferromagnetic"}, "notes_on_the_results": {"notes": ["In this method it is a semimetal, whose few free carriers depend on how the Fermi level is smeared. Their plasma energy comes out about 0.6 eV (0.5 across c and 0.8 along c), which is too rough to count as a value, and the plasmon gets none either.", "Up to 8 eV, the mean ε₂ of the transitions between bands has local peaks of 13 at 2.1 eV, 15 at 2.8 eV and 12 at 6.8 eV. It is already over 1 at 0.3 eV, the lowest energy that is looked at, so no onset is given.", "At 633 nm, depending on the polarisation, it reflects 41% across c and 46% along c, a contrast of 5 points.", "Between 0.5 and 5 eV, a small sphere of it in water absorbs with its most prominent peak at 4.79 eV, where its cross-section for each volume is 47 μm² per μm³ and ε is 0.11 + 7.3i for the polarisation that absorbs most. The sphere's plasmon needs ε₁ near −3.5 and a small ε₂.", "From 4.27 eV to 4.77 eV, ε₁ is negative for one polarisation and positive for another, and that is the widest of several such stretches. But to count as hyperbolic it has to be larger in size than ε₂ in both, and no such range is 0.05 eV wide. Within that stretch it comes nearest at 4.40 eV, where ε is 3.8 + 8.1i across c and −1.6 + 10i along c.", "The remaining notes are on the crystal's structure and ground state.", "The crystal lies 63 meV per atom above another structure of this formula, one built by analogy with a form of CePH, in space group P6_3/mmc.", "The ground state's moments on uranium are the spins alone, without the orbital moments that spin–orbit coupling brings. The real moments on uranium, and their order, may be quite different, and in many such metals they vanish.", "Spin–orbit coupling takes the ground state's density of states at the Fermi level from 0.06 to 0.19 per eV per atom."]}, "run_times": {"this_property": ["r²SCAN single point with independent-particle optics (3 atoms, 5,202 k-points, 28 empty bands, k·p interpolation between the k-points, spin-polarised): 53 min on 4 vCPUs (Intel Xeon)."]}}